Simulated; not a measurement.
{"formula": "CoSc7Cl12", "space_group": "R-3", "property": "elastic stiffness", "method": {"name": "r²SCAN, from the stresses under strains of about 1% with the atoms relaxed, at 0 K", "program": "dft", "known_error": "In our tests of r²SCAN on semiconductors and insulators without moments, the bulk modulus was typically 6% from the measured one (167 crystals), and the shear modulus 4%, mostly too high (57)."}, "notes": ["The constants are the independent ones, in Voigt's notation, with x along a and y in the plane of a and b.", "The first three moduli are a polycrystal's, as Hill's means of Reuss's and Voigt's bounds, and they give the sound speeds and the Debye temperature. The hydrostatic bulk modulus is a single crystal's, in the limit of zero pressure. The minimum conductivity is Cahill's estimate of what vibrations alone would carry in the same solid fully disordered, at high temperature, and isn't the crystal's.", "An elastically stable crystal can still have unstable vibrations."], "caution": "The crystal's structure or ground state is in some doubt; see the notes after the results.", "values": {"bulk_modulus_GPa": 28.8, "shear_modulus_GPa": 20.0, "young_modulus_GPa": 48.8, "poisson_ratio": 0.22, "elastically_stable": true, "elastic_constants_GPa": {"C11": 56.6, "C12": 15.6, "C13": 13.3, "C33": 61.6, "C44": 19.2, "C14": 4.9, "C15": -0.5}, "density_g_per_cm3": 2.84, "hydrostatic_bulk_modulus_GPa": 28.8, "bulk_modulus_bounds_GPa": [28.8, 28.8], "shear_modulus_bounds_GPa": [19.4, 20.6], "universal_anisotropy_index": 0.31, "bulk_over_shear_modulus": 1.44, "young_moduli_along_x_y_z_GPa": [48.7, 48.7, 56.7], "linear_compressibilities_along_x_y_z_per_TPa": [11.8, 11.8, 11.1], "longitudinal_sound_speed_km_per_s": 4.42, "transverse_sound_speed_km_per_s": 2.66, "mean_sound_speed_km_per_s": 2.94, "debye_temperature_K": 306, "minimum_lattice_thermal_conductivity_W_per_m_K": 0.66}, "structure": {"cell": {"a": 13.233, "c": 9.245}, "sites": [["Co", "3a", 0, 0, 0], ["Sc", "3b", 0, 0, 0.5], ["Sc", "18f", 0.0433, 0.1657, 0.8555], ["Cl", "18f", 0.0215, 0.5857, 0.6557], ["Cl", "18f", 0.047, 0.17, 0.338]], "relaxed_in": "r²SCAN", "starting_structure": "a calculated one from the Materials Project"}, "ground_state": {"method": "r²SCAN", "program": "dft", "energy_above_hull_meV_per_atom": 0, "magnetic_order": "none"}, "notes_on_the_results": {"notes": ["The remaining notes are on the crystal's structure and ground state.", "In r²SCAN, a gap as narrow as this crystal's is often half the real one, or less."]}, "run_times": {"this_property": ["r²SCAN relaxation in a fixed cell for the elastic constants, 5 runs (20 atoms, 9×9×9 k-mesh): from 2.0 min (3 steps) to 15 min (6 steps) on 16 vCPUs (AMD EPYC), summing to 55 min.", "r²SCAN single point for the elastic constants (20 atoms, 9×9×9 k-mesh): 63 s on 16 vCPUs (AMD EPYC).", "Together these used 15 vCPU-hours."]}}